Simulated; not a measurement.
{"formula": "C20H26MnN4O12S2", "space_group": "P-1", "property": "surface energy and band edges", "of": {"face": "(1 0 0)", "terminations": ["H (out of HSO2), with O at 0.75 Å and H at 1.37 Å beneath it as cut", "O, with HO at 0.73 Å, SO2 (out of HSO2) at 1.06 Å and H at 1.43 Å beneath it as cut"]}, "method": {"name": "r²SCAN+rVV10 on a slab", "program": "dft"}, "notes": ["The cut isn't flat, but goes round some atoms.", "The cut breaks 1.1 Mn–O (2.15 Å) bonds per nm², besides 2.2 H···O (1.70 to 1.79 Å) hydrogen bonds, for the two new faces together.", "The slab's two sides differ, so its energy and stress are their means, and any pair of numbers is in the order of the terminations.", "The slab is bare and stoichiometric. A learned potential (PET-OMat) chose its cut.", "The remaining notes are on the crystal's structure and ground state.", "Without a U, the gap in r²SCAN+rVV10 of a compound with moments on an open d shell can be several times too narrow.", "r²SCAN+rVV10 can choose the wrong magnetic order, or give one to a crystal that really has none."], "caution": "Some of these results are doubtful; see the notes after them.", "structure": {"cell": {"a": 6.768, "b": 9.286, "c": 9.921, "alpha": 74.83, "beta": 89.73, "gamma": 76.76}, "sites": [["N", "2i", 0.0319, 0.8006, 0.199], ["N", "2i", 0.4138, 0.3769, 0.8531], ["H", "2i", 0.0147, 0.0572, 0.6683], ["H", "2i", 0.0389, 0.2547, 0.4584], ["H", "2i", 0.072, 0.4206, 0.2907], ["H", "2i", 0.0835, 0.6355, 0.0897], ["H", "2i", 0.1004, 0.8387, 0.819], ["H", "2i", 0.2383, 0.0178, 0.4441], ["H", "2i", 0.3086, 0.8829, 0.8403], ["H", "2i", 0.3475, 0.603, 0.8606], ["H", "2i", 0.3709, 0.963, 0.5859], ["H", "2i", 0.3776, 0.3427, 0.9595], ["H", "2i", 0.4031, 0.7015, 0.6099], ["H", "2i", 0.4538, 0.7714, 0.4133], ["H", "2i", 0.4789, 0.1533, 0.8376], ["Mn", "1a", 0, 0, 0], ["C", "2i", 0.0004, 0.8265, 0.3251], ["C", "2i", 0.0081, 0.562, 0.4374], ["C", "2i", 0.0131, 0.287, 0.5554], ["C", "2i", 0.0474, 0.5343, 0.3065], ["C", "2i", 0.0562, 0.6553, 0.1919], ["C", "2i", 0.3922, 0.5271, 0.7939], ["C", "2i", 0.4258, 0.579, 0.6547], ["C", "2i", 0.4668, 0.272, 0.7811], ["C", "2i", 0.4821, 0.4735, 0.5751], ["C", "2i", 0.5019, 0.3173, 0.641], ["O", "2i", 0.1295, 0.1538, 0.2739], ["O", "2i", 0.194, 0.8479, 0.8901], ["O", "2i", 0.2439, 0.0869, 0.0601], ["O", "2i", 0.2798, 0.9337, 0.5283], ["O", "2i", 0.3024, 0.3166, 0.109], ["O", "2i", 0.4892, 0.0644, 0.2443], ["S", "2i", 0.2912, 0.1556, 0.1725]], "relaxed_in": "r²SCAN+rVV10", "starting_structure": "a measured one from the Crystallography Open Database", "slab": {"atoms": 195, "thickness_A": 19.7, "surface_cell": {"a": 9.29, "b": 9.92, "gamma": 74.8}}}, "values": {"mean_surface_energy_J_per_m2": null, "ionisation_energy_eV": null, "electron_affinity_eV": null}, "ground_state": {"method": "r²SCAN+rVV10", "program": "dft", "energy_above_hull_meV_per_atom": 169, "magnetic_order": "ferromagnetic", "kind_of_order_is_decided_in_this_method": false}, "notes_on_the_results": {"notes": ["As cut, the slab seems to have an electric field inside, from a polar cut or from charge that passes between its sides, and it wasn't relaxed. Another termination of this face needn't have one. Such a field tilts a slab's levels, and makes its energy depend on its thickness. So its figures are unreliable, and none is given as a value.", "The remaining notes are on the crystal's structure and ground state.", "The magnetic order is undecided, since the lowest states are too close to rank with confidence."], "on_the_method": {"known_error": "None applies, since it gives no value."}}, "run_times": {"this_property": ["The learned potential PET-OMat, first guess at the structure, which DFT may not use (65 atoms): 29 s on 4 vCPUs (AMD EPYC).", "The learned potential PET-OMat, screening and relaxations of candidate slabs, 7 runs: from 9 s (at most 96 atoms) to 17 min (at most 200 atoms, 12 faces) on 16 vCPUs, summing to 46 min.", "r²SCAN+rVV10 relaxation in a fixed cell, 6 runs (spin-polarised, cell with vacuum): from 4.6 min (195 atoms, 8 k-points, 12 steps) to 50 min (325 atoms, 6 k-points, 21 steps) on 16 vCPUs, summing to 1.8 h.", "r²SCAN+rVV10 single point, 22 runs (spin-polarised): from 37 s (65 atoms, 63 k-points) to 15 min (195 atoms, 36 k-points, cell with vacuum) on 16 vCPUs, summing to 2.0 h.", "r²SCAN+rVV10 single point with band energies, 5 runs (spin-polarised): from 11 s (65 atoms, 12 k-points, bands at 1 k-point) to 18 min (325 atoms, 9 k-points, bands at 14 k-points, cell with vacuum) on 16 vCPUs, summing to 33 min.", "HSE06 single point with band energies (65 atoms, 12 k-points, bands at 2 k-points, spin-polarised): 51 s on 16 vCPUs (AMD EPYC).", "HSE06 single point, 2 runs (spin-polarised, cell with vacuum): 5.5 min (130 atoms, 6 k-points) and 12 min (195 atoms, 4 k-points) on 16 vCPUs (AMD EPYC).", "Together these used 86 vCPU-hours.", "These runs were for 6 cuts of its faces together."]}}